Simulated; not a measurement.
{"series": "Cu in the voids of amorphous equal alloys of Ta", "what_changes": "the other metal", "about": "These values are gathered from the members' own records, and the series may have further members that aren't given here. A pair of members is compared in the methods that have both. The methods disagree on it if two put it in opposite orders, each by more than any stated margin, and it's otherwise too close to tell if one is within that margin. Signs are counted likewise. A percentage is null where the mean size is within the margin. Agreement between methods doesn't show that they're right.", "quantities": [{"quantity": "the mean solution energy of an extra atom that was put into a void, against its element, in eV", "methods_and_checks": ["Plane-wave PAW DFT, on paths that a learned potential proposed, in cells of 100 to 120 atoms that learned potentials quenched. The other methods are single points on them, and PBEsol's and RPBE's are scaled to their own volumes. This missed its check. In 16 scored cases in glasses of metals alone, the main method's mean barrier was on average 48% from the measured activation energy of diffusion (Hahn et al., 1987; Dörner and Mehrer, 1991; Sharma et al., 1994; Faupel et al., 2003; Rigoni et al., 2024), and too low in all, where our mark was 20%. So these single hops' barriers and rates shouldn't be taken for those of long-range diffusion. Changes between guests in one glass were off by a mean of 0.18 eV, or 65% of their measured size, and 8 of the 8 over 0.3 eV had the right sign. Ag's mean barrier in CuZr was 32% over a doubtful measurement that we had set aside beforehand. No solution energy was checked. Sites differ, so in nitrides and carbides a case's mean solution energy has a standard error of about 0.24 eV (34% of its typical size), and its mean barrier one of 0.23 eV (18%). In other hosts those are 0.16 eV (26%) and 0.18 eV (16%)."], "members": [{"member": "amorphous Co₅₀Ta₅₀"}, {"member": "amorphous Ni₅₀Ta₅₀", "note": "In 4 of 6 places it took a host atom's site. Its record has doubts on 1 of 6 places.", "r²SCAN": 0.71, "PBEsol": 0.64, "RPBE": 0.66}, {"member": "amorphous Cu₅₀Ta₅₀", "note": "In 1 of 6 places it took a host atom's site.", "RPBE": 0.56}, {"member": "amorphous Ru₅₀Ta₅₀", "note": "In 1 of 6 places it took a host atom's site.", "PBEsol": 0.35, "RPBE": 0.41}]}, {"quantity": "the mean barrier of the lowest single hop that was found from where it came to rest, in eV", "methods_and_checks": ["Plane-wave PAW DFT, on paths that a learned potential proposed, in cells of 100 to 120 atoms that learned potentials quenched. The other methods are single points on them, and PBEsol's and RPBE's are scaled to their own volumes. This missed its check. In 16 scored cases in glasses of metals alone, the main method's mean barrier was on average 48% from the measured activation energy of diffusion (Hahn et al., 1987; Dörner and Mehrer, 1991; Sharma et al., 1994; Faupel et al., 2003; Rigoni et al., 2024), and too low in all, where our mark was 20%. So these single hops' barriers and rates shouldn't be taken for those of long-range diffusion. Changes between guests in one glass were off by a mean of 0.18 eV, or 65% of their measured size, and 8 of the 8 over 0.3 eV had the right sign. Ag's mean barrier in CuZr was 32% over a doubtful measurement that we had set aside beforehand. No solution energy was checked. Sites differ, so in nitrides and carbides a case's mean solution energy has a standard error of about 0.24 eV (34% of its typical size), and its mean barrier one of 0.23 eV (18%). In other hosts those are 0.16 eV (26%) and 0.18 eV (16%)."], "members": [{"member": "amorphous Co₅₀Ta₅₀"}, {"member": "amorphous Ni₅₀Ta₅₀", "note": "In 4 of 6 places it took a host atom's site. Its record has doubts on 1 of 6 places.", "r²SCAN": 1.45, "PBEsol": 1.43, "RPBE": 1.33}, {"member": "amorphous Cu₅₀Ta₅₀", "note": "In 1 of 6 places it took a host atom's site.", "r²SCAN": 0.92, "PBEsol": 0.93, "RPBE": 0.81}, {"member": "amorphous Ru₅₀Ta₅₀", "note": "In 1 of 6 places it took a host atom's site.", "r²SCAN": 1.16, "PBEsol": 1.15, "RPBE": 1.03}]}, {"quantity": "the mean energy at that hop's top, against the guest's element, in eV", "methods_and_checks": ["Plane-wave PAW DFT, on paths that a learned potential proposed, in cells of 100 to 120 atoms that learned potentials quenched. The other methods are single points on them, and PBEsol's and RPBE's are scaled to their own volumes. This missed its check. In 16 scored cases in glasses of metals alone, the main method's mean barrier was on average 48% from the measured activation energy of diffusion (Hahn et al., 1987; Dörner and Mehrer, 1991; Sharma et al., 1994; Faupel et al., 2003; Rigoni et al., 2024), and too low in all, where our mark was 20%. So these single hops' barriers and rates shouldn't be taken for those of long-range diffusion. Changes between guests in one glass were off by a mean of 0.18 eV, or 65% of their measured size, and 8 of the 8 over 0.3 eV had the right sign. Ag's mean barrier in CuZr was 32% over a doubtful measurement that we had set aside beforehand. No solution energy was checked. Sites differ, so in nitrides and carbides a case's mean solution energy has a standard error of about 0.24 eV (34% of its typical size), and its mean barrier one of 0.23 eV (18%). In other hosts those are 0.16 eV (26%) and 0.18 eV (16%)."], "members": [{"member": "amorphous Co₅₀Ta₅₀"}, {"member": "amorphous Ni₅₀Ta₅₀", "note": "In 4 of 6 places it took a host atom's site. Its record has doubts on 1 of 6 places.", "r²SCAN": 2.16, "PBEsol": 2.07, "RPBE": 1.99}, {"member": "amorphous Cu₅₀Ta₅₀", "note": "In 1 of 6 places it took a host atom's site.", "r²SCAN": 1.45, "PBEsol": 1.46, "RPBE": 1.37}, {"member": "amorphous Ru₅₀Ta₅₀", "note": "In 1 of 6 places it took a host atom's site.", "r²SCAN": 1.55, "PBEsol": 1.5, "RPBE": 1.44}]}]}